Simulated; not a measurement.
{"series": "A radical breaks one of a surface atom's bonds (the surface: Si₀.₅Ge₀.₅(100)-(2×1), with one F on each dimer atom; the site: 3; the bond: to *Si (a back bond); the atom's end groups: F₃; the atom's bonds to the solid: 1; the atom that the radical attacks: the reacting one; the earlier steps: 2 × F₂)", "what_changes": "the etchant", "about": "These values are gathered from the members' own records, and the series may have further members that aren't given here. A pair of members is compared in the methods that have both. The methods disagree on it if two put it in opposite orders, each by more than any stated margin, and it's otherwise too close to tell if one is within that margin. Signs are counted likewise. A percentage is null where the mean size is within the margin. Agreement between methods doesn't show that they're right.", "quantities": [{"quantity": "the reaction energy, in eV", "methods_and_checks": ["Plane-wave PAW DFT on slabs in the DFT code, with no zero-point terms. A learned potential proposed the structures, r²SCAN+rVV10 converged them, and any other method is a single point on those. For five abstractions of H from silanes and germane by H or Br atoms in the gas, whose measured activation energies are 0.03 to 0.22 eV, r²SCAN+rVV10 and HSE06-D3(BJ) gave no barrier, and CCSD(T) on r²SCAN+rVV10's paths was 67% too low, so all missed our mark. The highest step of one atom's removal didn't predict the measured activation energies of eight whole etches of Si and SiO₂, and missed our mark. Three of those, all by halogens or their atoms, had a stage for which no path to a stable product was found, and the other five were off by 0.8 eV on average (about 80%). RPBE has no dispersion term, so can put a state that dispersion binds, as it does a large adsorbed molecule, far too high. The methods' agreement is therefore also counted without it."], "members": [{"member": "F", "note": "Its own record lists a doubt. A search for the etchant's first reaction there has a record of its own. Earlier steps left its group in a pit, and the value includes the relief of any strain there.", "r²SCAN+rVV10": -2.74, "HSE06-D3(BJ)": -2.75, "rev-vdW-DF2": -3.05, "RPBE": -3.77}, {"member": "H", "note": "Its own record lists a doubt. Earlier steps left its group in a pit, and the value includes the relief of any strain there.", "r²SCAN+rVV10": -1.15, "HSE06-D3(BJ)": -1.24, "rev-vdW-DF2": -1.43, "RPBE": -2.29}], "agreement": {"margin": 0.03, "all methods but RPBE": {"on_each_member's_sign": {"agree": 2, "disagree": 0}, "on_each_pair's_order": {"agree": 1, "disagree": 0}}, "all methods": {"on_each_member's_sign": {"agree": 2, "disagree": 0}, "on_each_pair's_order": {"agree": 1, "disagree": 0}}, "HSE06-D3(BJ) against r²SCAN+rVV10": {"on_each_member's_sign": {"agree": 2, "disagree": 0}, "on_each_pair's_order": {"agree": 1, "disagree": 0}, "mean_difference": -0.05, "mean_absolute_difference_as_percent_of_the_mean_size": 2.6, "mean_absolute_difference_in_changes_between_members_as_percent_of_their_mean_size": 5.0}, "rev-vdW-DF2 against r²SCAN+rVV10": {"on_each_member's_sign": {"agree": 2, "disagree": 0}, "on_each_pair's_order": {"agree": 1, "disagree": 0}, "mean_difference": -0.295, "mean_absolute_difference_as_percent_of_the_mean_size": 15.2, "mean_absolute_difference_in_changes_between_members_as_percent_of_their_mean_size": 1.9}, "RPBE against r²SCAN+rVV10": {"on_each_member's_sign": {"agree": 2, "disagree": 0}, "on_each_pair's_order": {"agree": 1, "disagree": 0}, "mean_difference": -1.08, "mean_absolute_difference_as_percent_of_the_mean_size": 55.8, "mean_absolute_difference_in_changes_between_members_as_percent_of_their_mean_size": 6.9}}}]}